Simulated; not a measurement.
{"formula": "Hf2Zr3N4", "space_group": "P-3m1", "property": "relaxed structure and formation energy", "method": {"name": "r²SCAN", "program": "dft", "known_error": "On compounds other than oxides and halides in our tests, it missed measured formation enthalpies by 0.06 eV per atom and volumes by 1.6% on average. Its competing phases and elements may have used one too. Put on one zero, their energies agreed within 0.13 meV per atom in nine of ten, but about one magnetic run in fifty ended in another state."}, "notes": ["A learned potential took the relaxation's first steps, and DFT finished it. No distortion of lower symmetry was looked for, except any that an order of spins or orbitals brings, so the crystal may be unstable against one.", "The values with spin–orbit coupling rest on a further run, with no atom moved. All the others leave it out.", "The hull is built from a list of measured and predicted phases of these elements, in the same method. Most of those were relaxed by a learned potential and then loosely by DFT, which in a few left the potential's cell as it was.", "In our tests the cohesive energies of 22 transition metals missed by 0.4 eV per atom on average, and a compound carries its elements' errors in proportion.", "The states at the Fermi level are averaged over about 0.1 eV.", "A label such as Zr1 counts that element's sites, in the structure's order.", "The formation energy is relative to hcp Hf, ω-Zr (lower in r²SCAN than its usual form) and N₂ molecules.", "Our list of phases has no other structure of this formula, so none was compared."], "values": {"formation_energy_eV_per_atom": -1.733, "energy_above_hull_meV_per_atom": 39, "cohesive_energy_eV_per_atom": 7.17, "band_gap_eV": 0.0, "states_at_fermi_level_per_eV_per_atom": 0.45, "unenhanced_sommerfeld_coefficient_mJ_per_K2_per_mol_of_atoms": 1.05, "density_g_per_cm3": 9.57, "volume_Å3_per_atom": 13.24, "magnetic_order": "none", "formation_energy_with_spin_orbit_eV_per_atom": -1.731, "band_gap_with_spin_orbit_eV": 0.0, "states_at_fermi_level_with_spin_orbit_per_eV_per_atom": 0.44, "dimensions_of_bonding": 3, "is_polar": false, "nearest_neighbours_Å": {"Hf–N": 2.24, "Zr–N": 2.32}, "neighbours": {"Hf": "6 N (3 at 2.24 and 3 at 2.26 Å), 6 Zr (3 at 3.22 and 3 at 3.24 Å) and 6 Hf at 3.23 Å [HfN₆ octahedron]", "Zr1": "6 N at 2.32 Å, 6 Zr at 3.23 Å and 6 Hf at 3.24 Å [ZrN₆ octahedron]", "Zr2": "3 N at 2.32 Å, 3 Hf at 3.22 Å and 9 Zr (3 at 3.22 and 6 at 3.23 Å)", "N1": "3 Hf at 2.24 Å and 3 Zr at 2.32 Å", "N2": "3 Hf at 2.26 Å and 3 Zr at 2.32 Å"}, "lowest_mixture_of_other_formulas": [{"formula": "HfZrN2", "space_group": "P6_3/mmc", "share_of_atoms": 0.622, "formation_energy_eV_per_atom": -1.97, "structure_is_from": "Alexandria"}, {"formula": "Zr2N", "space_group": "P4_2/mnm", "share_of_atoms": 0.267, "formation_energy_eV_per_atom": -1.38, "structure_is_from": "the Materials Project"}, {"formula": "Hf3N2", "space_group": "R-3m", "share_of_atoms": 0.111, "formation_energy_eV_per_atom": -1.608, "structure_is_from": "the Materials Project"}], "energy_above_that_mixture_meV_per_atom": 39}, "structure": {"cell": {"a": 3.23, "c": 13.188}, "sites": [["Hf", "2d", "1/3", "2/3", 0.2012], ["Zr", "1a", 0, 0, 0], ["Zr", "2d", "1/3", "2/3", 0.5996], ["N", "2c", 0, 0, 0.2951], ["N", "2d", "1/3", "2/3", 0.8956]], "relaxed_in": "r²SCAN", "before_relaxation": {"source": "a calculated one from the Alexandria database", "space_group": "P-3m1", "cell": {"a": 3.237, "c": 13.278}, "sites": [["Hf", "2d", "1/3", "2/3", 0.2016], ["Zr", "1a", 0, 0, 0], ["Zr", "2d", "1/3", "2/3", 0.5995], ["N", "2c", 0, 0, 0.2953], ["N", "2d", "1/3", "2/3", 0.8942]]}}, "notes_on_the_results": {"notes": ["The relaxed crystal is itself among the listed phases, one from Alexandria.", "No lower state came from starting with parallel or opposed spins. The first, coarse run had moments, which died in the relaxation."]}, "run_times": {"relaxation_and_ground_state": ["The learned potential PET-MAD, first guess at the structure, which DFT may not use (9 atoms): 11 s on 4 vCPUs (Intel Xeon).", "r²SCAN single point, 9 runs: from 8 s (9 atoms, 288 k-points, light settings) to 30 s (18 atoms, 144 k-points, spin-polarised, light settings) on 4 vCPUs (AMD EPYC), summing to 2.1 min.", "r²SCAN single point (18 atoms, 144 k-points, spin-polarised, light settings): 17 s on 16 vCPUs (AMD EPYC).", "r²SCAN relaxation, 2 runs (9 atoms, 432 k-points, spin-polarised, 6 steps): 16 to 20 s each on 16 vCPUs (AMD EPYC).", "r²SCAN single point (18 atoms, 144 k-points, spin-polarised, light settings): 19 s on 16 vCPUs (AMD EPYC).", "r²SCAN single point with band energies (9 atoms, 432 k-points, bands at 221 k-points): 9 s on 16 vCPUs (AMD EPYC).", "r²SCAN single point with density of states (9 atoms, 225 k-points, 1,800-point k-mesh for the density of states): 7 s on 16 vCPUs (AMD EPYC).", "r²SCAN+SOC single point with density of states (9 atoms, 225 k-points, 1,800-point k-mesh for the density of states): 18 s on 16 vCPUs (AMD EPYC).", "Together these used 38 vCPU-minutes."]}}